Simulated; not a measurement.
{"formula": "ZnInGaTe4", "space_group": "I-4", "property": "lattice thermal conductivity", "of": {"temperature_K": 600}, "method": {"name": "the phonons' Boltzmann equation with three-phonon, four-phonon and isotope scattering, and wave-like tunnelling between branches, on forces from r²SCAN+rVV10", "program": "The DFT code, phono3py 4.13 and FourPhonon 1.3, with our own scripts for the force constants", "known_error": "In our test of r²SCAN near 300 K on 44 crystals that are bonded in three dimensions, it lay typically 13% above single crystals' measured values and 50% above polycrystals', and one in ten was off by a factor of 2."}, "notes": ["In and Ga are ordered here on sites with like surroundings, over which a real sample may mix them at random. The conductivity is the ordered model's. Scattering by disorder is left out, so the disordered alloy's may be several times lower, above all where it mixes unlike masses.", "The conductivity is a mean over directions, for the perfect lattice as it is at 0 K, whether or not that survives to this temperature.", "The force constants were fitted to the forces in 206 randomly displaced supercells, with Born charges found by perturbation theory with r²SCAN.", "The strongest bonds set the cubic forces' share, which says little of a loosely held atom.", "The carriers' medians are weighted by the heat that each mode carries, and that of the free path needn't be the product of the other two. These medians follow whichever modes still carry the heat, so more scattering can raise them.", "Branches are counted from the lowest at each wavevector.", "The phonons' mesh has 1,694 wavevectors, and a listed mode's share of the heat is that of all its equivalent wavevectors together. The modes nearest Γ also stand for the longer waves that the mesh misses, so their shares, and those of the lowest frequencies, depend on the mesh. The four-phonon rates are sampled at random, so the lifetime and share of a mode that is scattered mostly that way can be far off.", "Tunnelling between branches is in the conductivity, and is left out of the shares of the heat and of the medians.", "Wavevectors q are in the reciprocal axes of the conventional cell.", "The values leave out spin–orbit coupling.", "The remaining notes are on the crystal's structure and ground state.", "The gap in r²SCAN+rVV10 is typically 20 to 30% too narrow, by our tests.", "With spin–orbit coupling a gap in r²SCAN+rVV10 is usually too narrow, so it needn't be nearer the real one than the gap without."], "values": {"conductivity_W_per_m_K": 2.0, "conductivity_by_axis_W_per_m_K": {"a": 1.9, "b": 1.9, "c": 2.2}, "isotopically_pure_conductivity_W_per_m_K": 2.0, "conductivity_in_100_nm_grains_W_per_m_K": 1.3, "conductivity_by_axis_within_one_100_nm_grain_W_per_m_K": {"a": 1.2, "b": 1.2, "c": 1.5}, "frequency_below_which_heat_is_carried_in_100_nm_grains_cm-1": {"50%": 34, "90%": 63}, "percent_of_heat_by_the_lowest_three_branches_in_100_nm_grains": 79, "lattice_thermal_diffusivity_mm2_per_s": 1.5, "isochoric_heat_capacity_MJ_per_m3_K": 1.28, "heat_carriers": {"median_free_path_nm": 40, "median_speed_km_per_s": 1.7, "median_lifetime_ps": 22, "percent_of_heat_capacity_that_carries_half_the_heat": 1.2}, "frequency_below_which_heat_is_carried_cm-1": {"50%": 28, "90%": 58}, "percent_of_heat_by_frequency_cm-1": {"0 to 10": 7, "10 to 20": 20, "20 to 30": 26, "30 to 40": 24, "40 to 50": 9, "50 to 60": 5, "60 to 70": 5, "over 70": 4}, "percent_of_heat_by_branch": {"1": 34, "2": 29, "3": 23, "4": 2, "5": 2, "6": 3, "7 to 21": 7}, "modes_that_carry_the_most_heat": [{"branch": 3, "at": "q = (1/11, 0, 0)", "equivalent_wavevectors": 4, "frequency_cm-1": 15, "speed_km_per_s": 2.9, "lifetime_ps": 80, "percent_of_heat": 3.1}, {"branch": 3, "at": "q = (1/11, 0, 1/7)", "equivalent_wavevectors": 8, "frequency_cm-1": 21, "speed_km_per_s": 3.2, "lifetime_ps": 39, "percent_of_heat": 3.0}, {"branch": 1, "at": "q = (1/11, 0, 1/7)", "equivalent_wavevectors": 8, "frequency_cm-1": 9, "speed_km_per_s": 1.5, "lifetime_ps": 150, "percent_of_heat": 2.4}, {"branch": 1, "at": "q = (1/11, 0, 0)", "equivalent_wavevectors": 4, "frequency_cm-1": 10, "speed_km_per_s": 2.0, "lifetime_ps": 120, "percent_of_heat": 2.2}, {"branch": 2, "at": "q = (1/11, 0, 0)", "equivalent_wavevectors": 4, "frequency_cm-1": 11, "speed_km_per_s": 2.1, "lifetime_ps": 100, "percent_of_heat": 2.1}, {"branch": 2, "at": "q = (1/11, 0, 1/7)", "equivalent_wavevectors": 8, "frequency_cm-1": 14, "speed_km_per_s": 2.1, "lifetime_ps": 51, "percent_of_heat": 1.7}, {"branch": 3, "at": "q = (1/11, 1/11, 1/7)", "equivalent_wavevectors": 8, "frequency_cm-1": 28, "speed_km_per_s": 3.2, "lifetime_ps": 24, "percent_of_heat": 1.6}, {"branch": 3, "at": "q = (0, 0, 1/7)", "equivalent_wavevectors": 2, "frequency_cm-1": 12, "speed_km_per_s": 3.0, "lifetime_ps": 100, "percent_of_heat": 1.5}], "heat_capacity_weighted_anharmonic_linewidth_percent_of_frequency": 2.5, "that_linewidth_without_four_phonon_scattering_percent": 1.4, "cubic_forces_at_classical_thermal_displacements_percent_of_harmonic": 28, "four_phonon_percent_of_heat_carrying_phonons_scattering": 16, "tunnelling_percent_of_conductivity": 4}, "structure": {"cell": {"a": 6.135, "c": 11.895}, "sites": [["Zn", "2a", 0, 0, 0], ["In", "2b", 0, 0, 0.5], ["Ga", "2c", 0, 0.5, 0.25], ["Te", "8g", 0.227, 0.2507, 0.8619]], "relaxed_in": "r²SCAN+rVV10", "starting_structure": "a calculated one from the Open Quantum Materials Database"}, "ground_state": {"method": "r²SCAN+rVV10", "program": "dft", "energy_above_hull_meV_per_atom": 4, "magnetic_order": "none"}, "notes_on_the_results": {"notes": ["The conductivity would be 20% higher without four-phonon scattering, and 1% lower in the relaxation-time approximation.", "Our own correction for the longest sound waves, which phono3py's mesh samples poorly, gives 10% of the conductivity.", "The grains' walls are taken to scatter every phonon. The conductivity in grains includes 0.08 W/(m K) of tunnelling, which was calculated again with the walls' scattering added to the modes' widths. The values by axis within one grain include tunnelling.", "Tunnelling isn't calculated again for the mean values without four-phonon scattering and with one isotope of each element, but is held at 0.08 W/(m K).", "By the fitted force constants, the lowest optical mode at Γ is 56 cm⁻¹, moving the atoms mostly perpendicular to c, with 67% of its kinetic energy on Te and 19% on In; and the lowest mode of the waves that double the cell, at q = (1/2, 1/2, 0), is 31 cm⁻¹, with 64% of its kinetic energy on Te, 16% on In and 12% on Ga. Under 40 cm⁻¹ the fit can be off by tens of cm⁻¹, and can hide a weak instability. A mode can be low because its atoms are heavy, so these shares needn't show which atom is held most loosely.", "A separate calculation of its harmonic spectrum, by frozen waves, found no imaginary mode at its own wavevectors."]}, "run_times": {"this_property": ["Drawing of randomly displaced supercells: 1 s on 4 vCPUs (Intel Xeon).", "r²SCAN+rVV10 single point, 156 runs: from 7 s (35 atoms, 6 k-points) to 23 s (28 atoms, 12 k-points) on 16 vCPUs, summing to 29 min.", "r²SCAN+rVV10 single point, 54 runs (21 atoms): from 17 s (9 k-points) to 26 s (12 k-points) on 4 vCPUs (AMD EPYC), summing to 19 min.", "r²SCAN DFPT permittivity and Born charges with their ground state (7 atoms, 5×5×5 k-mesh, further k-points of its own for the field's response): 39 s on 16 vCPUs (AMD EPYC).", "phono3py and FourPhonon, phonon Boltzmann transport with three-phonon scattering and randomly sampled four-phonon processes, after a fit of force constants to given forces (7 atoms, 1,694 three-phonon q-points): 5.1 min on 16 vCPUs (AMD EPYC).", "Together these used 11 vCPU-hours."]}}